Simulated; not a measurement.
{"material": "Zr₃Ir on ZnO(000-1)", "family": "contacts to zinc oxide and gallium oxide", "design": {"semiconductor": "ZnO", "face": "(000-1)", "contact": "Zr3Ir"}, "name": "Zr₃Ir on ZnO(000-1)", "semiconductor": "ZnO", "semiconductor_face": "(000-1)", "contact": "Zr3Ir", "contact_structure": "relaxed from COD 2020030", "contact_space_group": "I-42m", "spin": "none, so any magnetic order is left out", "terminating_element": null, "segregated_element": null, "method": "Periodic cells of alternating semiconductor and contact, each with two interfaces and its own orientation of the contact, which takes the strain. The learned potential PET-MAD chose each cell's endings and arrangement. Our DFT code then relaxed all but the semiconductor's middle in r²SCAN (PAW, 480 eV). A barrier joins r²SCAN's Fermi level to the bulk's HSE06 band edges through the electrostatic potential in that middle, with spin–orbit coupling in the valence edge. It is the named face's, and the interface energy is the mean of that face's and the opposite one's. The interface energy is against the bulk semiconductor and the strained contact, whose strain energy is the learned potential's, at the chemical potentials given, which are in the middle of any range that is left free, and against the pure element for any added atoms. That with no reservoir has each cell at the potentials that favour it least, of those that the two crystals allow. A relaxation has settled once its forces are under 0.12 eV/Å and the next step promises under 0.03 eV, or once they are under 0.35 eV/Å and two steps have gained under 0.03 eV.", "check_against_measurements": {"summary": "This method failed its comparison with measurements on such contacts. Against published electron barriers of 28 contacts on ZnO and β-Ga₂O₃, it was 0.57 eV off (root mean square), and 0.28 eV too low on average. The difference between two contacts was 0.75 eV off, which is worse than the 0.25 eV of predicting none, as it makes barriers vary with the metal far more than measured ones do. Compounds and interface energies are unchecked. That comparison came before the search was made to favour stoichiometric faces, and a rerun of most of its cases was still worse than predicting none. The calculated gaps of ZnO and β-Ga₂O₃ are only 2.50 and 4.19 eV, against a measured 3.35 (as quoted in Allen's thesis, University of Canterbury, 2008) and 4.88 (as quoted by Mock et al., Physical Review B 96, 245205, 2017), so hole barriers are probably too low. So these values are this method's, and aren't known to be a real contact's.", "properties": {}}, "notes": ["on this polar face the barrier is rough, as the potential's slope in the semiconductor's middle is followed in a straight line to the face", "every interface is clean and at 0 K; the search lets the outer 3 to 4 Å of each crystal mix, which for a reactive metal can take up most or all of the contact, as that may be only 11 Å thick", "the search is short and can miss the lowest arrangement, and the barriers have no image lowering or band bending", "the k-mesh is shifted to leave out the zone's centre, so states at a band's very edge aren't sampled; a negative barrier means that the Fermi level lies in the band, and its size is rough", "VASP supplied the band edges' small steps from the k-mesh to the true extrema, and the spin–orbit shift", "in choosing the cells, any more or less O than a stoichiometric face has was priced at whichever end of the semiconductor's range of chemical potentials favours it least", "the search could add or remove outer atoms, so the element that meets the contact needn't be the one that usually ends this face"], "caution": "Some of these results are doubtful; see the notes after them.", "electron_barrier_eV": -0.24, "hole_barrier_eV": 2.73, "hse06_band_gap_eV": 2.5, "interface_energy_J_per_m2": -5.46, "interface_energy_with_no_reservoir_J_per_m2": -2.96, "values_are": "means over the cells", "cells_without_a_result": 0, "barrier_standard_error_eV": 0.27, "barrier_standard_error_is": "from the 0.27 eV by which such a contact's cells usually scatter", "chemical_potentials_against_the_elements_eV": {"Zn": -1.64, "O": -1.64, "Zr": -0.39, "Ir": -1.16}, "cells": [{"contact_face": "(110)", "contact_strains_percent": [6.3, -2.0], "area_angstrom2": 45.4, "formula": "Ir8O47Zn40Zr31", "electron_barrier_eV": -0.24, "hole_barrier_eV": 2.73, "interface_energy_J_per_m2": -5.46, "rough_electron_barrier_at_the_opposite_face_eV": -0.12, "depth_of_the_deepest_atom_whose_bonding_differs_from_the_bulks_angstrom": 5.5, "k_mesh": [6, 4, 1], "largest_force_eV_per_angstrom": 0.09, "relaxation_settled": true, "thickest_mixed_layer_angstrom": 3.6, "contact_atoms": 39, "contact_atoms_over_3.6_angstrom_from_the_semiconductors": 18, "structure_from_the_learned_potential": {"lattice_angstrom": [[4.858, 2.805, 0.0], [-6.478, 5.61, 0.0], [2.315, -1.797, 41.51]], "species": ["Zr", "Zr", "Zr", "Ir", "Ir", "Zr", "O", "Zr", "Zr", "Zr", "O", "Zr", "O", "O", "O", "O", "O", "O", "Zr", "Zr", "O", "O", "Zn", "Zn", "Zn", "Zn", "Zn", "Zn", "Zn", "Zn", "Zn", "Zn", "O", "O", "O", "O", "O", "Zn", "Zn", "Zn", "Zn", "Zn", "O", "O", "O", "O", "O", "Zn", "Zn", "Zn", "Zn", "Zn", "O", "O", "O", "O", "O", "Zn", "Zn", "Zn", "Zn", "Zn", "O", "O", "O", "O", "O", "Zn", "Zn", "Zn", "Zn", "Zn", "O", "O", "O", "O", "O", "Zn", "Zn", "Zn", "Zn", "Zn", "O", "O", "O", "O", "O", "Zn", "Zn", "Zn", "Zn", "Zn", "Zr", "Zr", "O", "O", "O", "O", "O", "Zr", "Zr", "O", "Zr", "O", "Zr", "Ir", "Ir", "Zr", "Zr", "Zr", "Zr", "Zr", "Zr", "Ir", "Ir", "Zr", "Zr", "Zr", "Zr", "Zr", "Zr", "Ir", "Ir", "Zr", "Zr", "Zr"], "cartesian_positions_angstrom": [[-0.139, 4.886, -15.087], [2.534, 2.78, -15.16], [-4.904, 5.157, -15.017], [-0.278, 2.146, -14.943], [-2.464, 6.18, -14.248], [-2.493, 3.415, -13.43], [0.756, 4.892, -13.205], [4.403, 3.445, -12.674], [1.439, 3.35, -11.958], [-0.584, 5.894, -11.903], [-1.829, 2.081, -11.856], [-3.845, 6.037, -11.3], [-3.488, 3.893, -11.42], [-0.844, 7.803, -11.428], [0.739, 1.642, -11.231], [3.153, 2.515, -10.982], [0.009, 4.193, -10.762], [-2.005, 5.676, -10.361], [-1.839, 3.511, -10.204], [-1.743, 8.567, -9.586], [-1.01, 1.888, -9.146], [-4.646, 5.902, -9.229], [-1.499, 5.704, -7.829], [-3.89, 4.049, -7.905], [2.34, 4.357, -7.765], [-3.656, 7.133, -7.867], [-0.069, 3.444, -7.654], [-3.255, 5.577, -5.747], [-1.62, 2.814, -5.664], [0.028, 5.656, -5.599], [-0.008, -0.009, -5.301], [1.612, 2.813, -5.678], [1.622, 0.956, -4.944], [-3.215, 3.755, -4.914], [-1.639, 6.522, -4.924], [3.218, 3.732, -4.908], [0.011, 3.775, -4.929], [1.619, 0.935, -2.929], [-3.239, 3.74, -2.929], [-1.619, 6.545, -2.929], [3.239, 3.74, -2.929], [0.0, 3.74, -2.929], [-3.239, 5.61, -2.296], [-1.619, 2.805, -2.296], [0.0, 5.61, -2.296], [0.0, 0.0, -2.296], [1.619, 2.805, -2.296], [-3.239, 5.61, -0.316], [-1.619, 2.805, -0.316], [0.0, 5.61, -0.316], [0.0, 0.0, -0.316], [1.619, 2.805, -0.316], [1.619, 0.935, 0.316], [-3.239, 3.74, 0.316], [-1.619, 6.545, 0.316], [3.239, 3.74, 0.316], [0.0, 3.74, 0.316], [1.619, 0.935, 2.296], [-3.239, 3.74, 2.296], [-1.619, 6.545, 2.296], [3.239, 3.74, 2.296], [0.0, 3.74, 2.296], [-3.239, 5.61, 2.929], [-1.619, 2.805, 2.929], [0.0, 5.61, 2.929], [0.0, 0.0, 2.929], [1.619, 2.805, 2.929], [-3.25, 5.618, 4.888], [-1.621, 2.793, 4.896], [-0.009, 5.606, 4.894], [0.012, 0.003, 4.899], [1.621, 2.788, 4.894], [1.621, 0.932, 5.593], [-3.242, 3.745, 5.514], [-1.628, 6.546, 5.542], [3.239, 3.724, 5.544], [0.004, 3.734, 5.53], [-3.24, 3.78, 7.461], [0.013, 3.733, 7.481], [3.229, 3.697, 7.497], [-1.678, 6.538, 7.493], [-4.823, 6.523, 7.565], [-1.63, 2.794, 8.05], [0.0, 5.615, 8.073], [-6.474, 5.597, 8.174], [1.614, 2.805, 8.206], [-3.231, 5.597, 8.251], [-1.684, 2.666, 9.988], [-0.156, 5.997, 9.956], [0.031, 0.094, 10.136], [1.272, 2.734, 10.156], [-2.844, 5.032, 10.252], [-0.476, 1.813, 12.301], [-0.997, 6.667, 12.476], [-2.878, 5.78, 12.595], [-0.633, 3.966, 12.774], [0.832, 6.129, 13.198], [4.529, 2.741, 13.364], [1.189, 2.103, 13.537], [1.001, 4.178, 14.035], [-2.331, 4.139, 13.972], [-1.869, 1.967, 13.892], [-3.466, 6.996, 14.274], [-1.477, 6.065, 14.512], [-0.088, 1.132, 15.332], [0.146, 3.703, 16.485], [-4.192, 5.466, 16.345], [-1.143, 6.209, 16.524], [-2.513, 2.812, 16.985], [2.488, 2.399, 17.298], [0.04, 1.055, 18.64], [-0.132, 4.302, 19.042], [-3.734, 4.937, 18.942], [-1.54, 6.788, 19.418], [-2.259, 2.457, 19.558], [2.51, 2.482, 20.346], [-0.562, 2.493, 21.769], [-2.17, 5.255, 21.573], [-5.544, 5.474, 21.609], [0.952, 5.468, 21.694], [2.466, 2.501, 23.305], [-2.313, 2.505, 23.947], [-1.501, 6.73, 23.689], [-3.8, 4.947, 24.198], [-0.192, 4.421, 24.464], [-0.011, 1.182, 24.826]]}, "structure_relaxed_in_r2scan": {"lattice_angstrom": [[4.858, 2.805, 0.0], [-6.478, 5.61, 0.0], [2.347, -1.756, 41.538]], "species": ["Zr", "Zr", "Zr", "Ir", "Ir", "Zr", "O", "Zr", "Zr", "Zr", "O", "Zr", "O", "O", "O", "O", "O", "O", "Zr", "Zr", "O", "O", "Zn", "Zn", "Zn", "Zn", "Zn", "Zn", "Zn", "Zn", "Zn", "Zn", "O", "O", "O", "O", "O", "Zn", "Zn", "Zn", "Zn", "Zn", "O", "O", "O", "O", "O", "Zn", "Zn", "Zn", "Zn", "Zn", "O", "O", "O", "O", "O", "Zn", "Zn", "Zn", "Zn", "Zn", "O", "O", "O", "O", "O", "Zn", "Zn", "Zn", "Zn", "Zn", "O", "O", "O", "O", "O", "Zn", "Zn", "Zn", "Zn", "Zn", "O", "O", "O", "O", "O", "Zn", "Zn", "Zn", "Zn", "Zn", "Zr", "Zr", "O", "O", "O", "O", "O", "Zr", "Zr", "O", "Zr", "O", "Zr", "Ir", "Ir", "Zr", "Zr", "Zr", "Zr", "Zr", "Zr", "Ir", "Ir", "Zr", "Zr", "Zr", "Zr", "Zr", "Zr", "Ir", "Ir", "Zr", "Zr", "Zr"], "cartesian_positions_angstrom": [[-0.176, 4.956, -15.169], [2.459, 2.838, -15.327], [-4.848, 5.201, -15.18], [-0.324, 2.197, -15.065], [-2.452, 6.102, -14.319], [-2.466, 3.39, -13.57], [0.745, 4.941, -13.315], [4.393, 3.407, -12.854], [1.426, 3.351, -12.115], [-0.595, 5.921, -11.981], [-1.867, 2.062, -11.926], [-3.888, 6.034, -11.35], [-3.516, 3.905, -11.508], [-0.876, 7.805, -11.474], [0.707, 1.643, -11.437], [3.129, 2.482, -11.131], [-0.019, 4.19, -10.91], [-2.03, 5.657, -10.491], [-1.863, 3.493, -10.319], [-1.772, 8.59, -9.697], [-1.069, 1.856, -9.24], [-4.684, 6.046, -9.338], [-1.316, 5.776, -7.848], [-3.528, 4.021, -7.82], [2.338, 4.46, -7.725], [-3.546, 6.924, -7.92], [-0.216, 3.444, -7.614], [-3.259, 5.571, -5.71], [-1.618, 2.784, -5.623], [0.037, 5.651, -5.591], [0.004, -0.024, -5.317], [1.61, 2.821, -5.681], [1.615, 0.961, -4.943], [-3.212, 3.751, -4.878], [-1.643, 6.511, -4.913], [3.225, 3.689, -4.887], [0.019, 3.771, -4.902], [1.619, 0.935, -2.929], [-3.239, 3.74, -2.929], [-1.619, 6.545, -2.929], [3.239, 3.74, -2.929], [0.0, 3.74, -2.929], [-3.239, 5.61, -2.296], [-1.619, 2.805, -2.296], [0.0, 5.61, -2.296], [0.0, 0.0, -2.296], [1.619, 2.805, -2.296], [-3.239, 5.61, -0.316], [-1.619, 2.805, -0.316], [0.0, 5.61, -0.316], [0.0, 0.0, -0.316], [1.619, 2.805, -0.316], [1.619, 0.935, 0.316], [-3.239, 3.74, 0.316], [-1.619, 6.545, 0.316], [3.239, 3.74, 0.316], [0.0, 3.74, 0.316], [1.619, 0.935, 2.296], [-3.239, 3.74, 2.296], [-1.619, 6.545, 2.296], [3.239, 3.74, 2.296], [0.0, 3.74, 2.296], [-3.239, 5.61, 2.929], [-1.619, 2.805, 2.929], [0.0, 5.61, 2.929], [0.0, 0.0, 2.929], [1.619, 2.805, 2.929], [-3.244, 5.616, 4.895], [-1.62, 2.796, 4.906], [-0.003, 5.608, 4.904], [0.011, 0.002, 4.904], [1.618, 2.792, 4.901], [1.622, 0.932, 5.573], [-3.239, 3.746, 5.517], [-1.625, 6.546, 5.537], [3.239, 3.724, 5.534], [0.004, 3.735, 5.531], [-3.237, 3.782, 7.484], [0.003, 3.736, 7.5], [3.233, 3.697, 7.501], [-1.671, 6.53, 7.503], [-4.815, 6.52, 7.553], [-1.631, 2.781, 8.049], [0.003, 5.616, 8.076], [-6.469, 5.602, 8.155], [1.611, 2.799, 8.182], [-3.226, 5.602, 8.231], [-1.726, 2.622, 9.998], [-0.191, 6.051, 9.96], [0.096, 0.095, 10.104], [1.253, 2.669, 10.118], [-2.895, 5.002, 10.313], [-0.421, 1.781, 12.341], [-0.998, 6.732, 12.516], [-2.836, 5.762, 12.559], [-0.618, 3.895, 12.82], [0.839, 6.102, 13.197], [4.522, 2.761, 13.389], [1.212, 2.117, 13.604], [1.01, 4.174, 14.091], [-2.327, 4.128, 13.943], [-1.863, 1.95, 13.936], [-3.467, 6.948, 14.346], [-1.469, 6.06, 14.523], [-0.136, 1.109, 15.39], [0.165, 3.713, 16.514], [-4.173, 5.481, 16.408], [-1.206, 6.242, 16.559], [-2.492, 2.811, 16.966], [2.508, 2.431, 17.33], [0.071, 1.067, 18.593], [-0.138, 4.276, 19.025], [-3.749, 4.902, 18.951], [-1.525, 6.786, 19.384], [-2.246, 2.38, 19.536], [2.528, 2.431, 20.356], [-0.564, 2.487, 21.726], [-2.16, 5.189, 21.529], [-5.55, 5.433, 21.558], [0.914, 5.46, 21.609], [2.442, 2.596, 23.32], [-2.348, 2.593, 23.868], [-1.57, 6.772, 23.608], [-3.844, 5.036, 24.113], [-0.164, 4.493, 24.365], [-0.024, 1.306, 24.79]]}}], "notes_on_the_results": {"notes": ["in cell 1 one or more of the contact's atoms have at least four O neighbours, as in their oxide, which the mixed layer's thickness can miss; the barrier is that of this reacted interface", "in cell 1 the two interfaces together hold much more O than the semiconductor's formula gives, as the search could add and remove atoms; a real contact with less O to draw on could have another barrier", "at electron barriers under 0.37 eV the Fermi level is inside r²SCAN's own conduction band, whose electrons may hold the barrier up", "in its cell the two crystals have mixed, so the interface isn't abrupt: the barrier there is that of the mixed layer found, and not of the contact's own crystal and face, and the interface energy includes the heat of that reaction, as far as this thin cell and short search let it go", "the search could add or remove atoms at the chemical potentials given, as if from a reservoir, and the interface energy includes what that gained; had the two crystals been their only source, with pure elements left over, the same cells would give −2.96 J/m², or less if those elements reacted in turn"]}, "run_times": ["structure search with the learned potential PET-MAD (126 atoms): 926 s on 16 vCPUs (AMD EPYC).", "r²SCAN relaxation in our DFT code (126 atoms): 316 s on 16 vCPUs (Intel Xeon).", "r²SCAN single point in our DFT code (126 atoms): 949 s on 16 vCPUs (Intel Xeon)."]}